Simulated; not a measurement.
{"formula": "Sn2MoO6", "space_group": "P4_2/mnm", "property": "relaxed structure and formation energy", "method": {"name": "r²SCAN+U (U = 2.7 eV on Mo)", "program": "dft", "known_error": "On oxides and halides with a U in our tests, it missed measured formation enthalpies by 0.03 eV per atom and volumes by 1% on average. Its competing phases and elements may have used any of our builds. Put on one zero, their energies agreed within 0.13 meV per atom in nine of ten, but about one magnetic run in fifty ended in another state."}, "notes": ["A learned potential took the relaxation's first steps, and DFT finished it. No distortion of lower symmetry was looked for, except any that an order of spins or orbitals brings, so the crystal may be unstable against one.", "The values with spin–orbit coupling rest on a further run, with no atom moved and the spins started along c. All the others leave it out.", "The hull is built from a list of measured and predicted phases of these elements, in the same method. Most of those were relaxed by a learned potential and then loosely by DFT, which in a few left the potential's cell as it was.", "The energies of the metals with a U, and of O₂, F₂ and Cl₂, each have a shift that is fitted to measured formation enthalpies.", "A label such as O1 counts that element's sites, in the structure's order.", "The formation energy is relative to grey Sn, Mo's fitted energy and O₂'s fitted energy.", "Our list of phases has no other structure of this formula, so none was compared.", "Its gap is called direct or indirect in the zone of the magnetic cell, which is twice as large as the crystal's primitive cell and folds its bands.", "The gap in r²SCAN+U may be too narrow, but a U on Mo or W can also open a gap in a crystal that is really a metal.", "r²SCAN+U can choose the wrong magnetic order, or give one to a crystal that really has none."], "caution": "Some of these results are doubtful; see the notes after them.", "values": {"formation_energy_eV_per_atom": -1.979, "energy_above_hull_meV_per_atom": 17, "band_gap_eV": 1.58, "gap_is_direct": true, "least_direct_gap_eV": 1.58, "density_g_per_cm3": 6.63, "volume_Å3_per_atom": 11.94, "magnetic_order": "antiferromagnetic", "kind_of_order_is_decided_in_this_method": true, "net_moment_μB_per_formula_unit": 0.0, "formation_energy_with_spin_orbit_eV_per_atom": -1.974, "band_gap_with_spin_orbit_eV": 1.59, "dimensions_of_bonding": 3, "is_polar": false, "nearest_neighbours_Å": {"Mo–O": 2.01, "Sn–O": 2.05}, "neighbours": {"Sn": "6 O (2 at 2.05, 2 at 2.07 and 2 at 2.09 Å) [SnO₆ octahedron, angles 78 to 102°]", "Mo": "6 O (2 at 2.01 and 4 at 2.05 Å) [MoO₆ octahedron, angles 78 to 102°]", "O1": "1 Mo at 2.01 Å and 2 Sn at 2.09 Å", "O2": "2 Sn at 2.05 and 2.07 Å and 1 Mo at 2.05 Å"}, "shortest_distances_of_other_pairs_Å": {"Sn–Mo": 3.2, "Sn–Sn": 3.22}, "lowest_mixture_of_other_formulas": [{"formula": "SnO2", "space_group": "P4_2/mnm", "share_of_atoms": 0.667, "formation_energy_eV_per_atom": -1.968, "structure_is_from": "the Materials Project"}, {"formula": "MoO2", "space_group": "P4_2/mnm", "share_of_atoms": 0.333, "formation_energy_eV_per_atom": -2.052, "structure_is_from": "the Materials Project"}], "energy_above_that_mixture_meV_per_atom": 17}, "structure": {"cell": {"a": 4.725, "c": 9.626}, "sites": [["Sn", "4e", 0, 0, 0.3329], ["Mo", "2a", 0, 0, 0], ["O", "4f", 0.3011, 0.3011, 0], ["O", "8j", 0.3061, 0.3061, 0.3344]], "relaxed_in": "r²SCAN+U (U = 2.7 eV on Mo)", "before_relaxation": {"source": "a calculated one from the Alexandria database", "space_group": "P4_2/mnm", "cell": {"a": 4.798, "c": 9.758}, "sites": [["Sn", "4e", 0, 0, 0.3329], ["Mo", "2a", 0, 0, 0], ["O", "4f", 0.302, 0.302, 0], ["O", "8j", 0.3064, 0.3064, 0.3344]]}}, "notes_on_the_results": {"notes": ["Through its 6 O, Sn shares edges with 1 Sn and 1 Mo, and corners with 4 Sn (Sn–O–Sn 128°) and 4 Mo. Through its 6 O, Mo shares edges with 2 Sn, and corners with 8 Sn.", "The relaxed crystal is itself among the listed phases, one from Alexandria.", "Occupations of the d shells' natural orbitals, out of 1 for each spin, with U = 2.7 eV on Mo: Mo, majority 0.97 × 2, 0.35, 0.34, 0.27 and minority 0.32 × 2, 0.20, 0.16, 0.09.", "The electrons with a U may settle in several states, and this is the lowest that a search found in this cell."]}, "run_times": {"relaxation_and_ground_state": ["The learned potential PET-MAD, first guess at the structure, which DFT may not use (18 atoms): 14 s on 4 vCPUs (AMD EPYC).", "r²SCAN+U single point, 10 runs: from 8 s (18 atoms, 75 k-points, light settings) to 39 s (36 atoms, 12 k-points, spin-polarised, light settings) on 4 vCPUs (AMD EPYC), summing to 4.0 min.", "r²SCAN+U single point, 4 runs (36 atoms, spin-polarised): from 11 s (32 k-points, light settings) to 51 s (96 k-points) on 16 vCPUs (AMD EPYC), summing to 1.8 min.", "r²SCAN+U search for the lowest filling of the orbitals, 2 runs (spin-polarised, light settings): 33 s (36 atoms, 12 k-points) and 83 s (18 atoms, 18 k-points) on 4 vCPUs (AMD EPYC).", "r²SCAN+U relaxation (18 atoms, 75 k-points, spin-polarised, 6 steps): 16 s on 16 vCPUs (AMD EPYC).", "r²SCAN+U single point with band energies, 3 runs (36 atoms, spin-polarised): from 22 s (16 k-points, bands at 13 k-points) to 96 s (96 k-points, bands at 58 k-points) on 16 vCPUs (AMD EPYC), summing to 2.9 min.", "r²SCAN+U+SOC single point with band energies (36 atoms, 16 k-points, bands at 13 k-points): 4.5 min on 16 vCPUs (AMD EPYC).", "Together these used 2.9 vCPU-hours."]}}